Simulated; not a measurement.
{"series": "Wet etching by water, with 3 further water molecules: Ge–GeH₃, with OH or GeH₃ on the centre", "what_changes": "the number of GeH₃ groups on the centre", "about": "These values are gathered from the members' own records, and the series may have further members that aren't given here. A pair of members is compared in the methods that have both. The methods disagree on it if two put it in opposite orders, each by more than any stated margin, and it's otherwise too close to tell if one is within that margin. Signs are counted likewise. A percentage is null where the mean size is within the margin. Agreement between methods doesn't show that they're right.", "quantities": [{"quantity": "the free-energy barrier at 25 °C, in kJ/mol, as the largest rise from the separate reactants, their complex or an intermediate", "methods_and_checks": ["Each cluster is a free molecule, whose name gives the bond that breaks after a dash, or as atoms 1 and 2 of its SMILES, and one step's rate isn't a film's etch rate. The functionals' values are def2-TZVPD single points by PySCF 2.15.1, in SMD water unless another continuum is named, on B3LYP-D4's structures, which a learned potential proposed, and with B3LYP-D4's vibrations. Any CCSD(T) is Psi4 1.11's DLPNO, with MP2's correction to the basis limit and ωB97M-V's solvation. The separate reactants are the cluster alone, and the etchant with its waters, each at 1 mol/L but for water, which is pure. Every method's barrier is along the path whose top is the lowest found by ωB97M-V, though it may start from a minimum beside that path, and every method's highest free energy is on that same path, which needn't be the lowest by the other methods. These calculations missed their check against measurements. ωB97M-V's barriers are 13 kJ/mol (17%) off on average for molecules in water, and order 49 of 53 clearly different pairs rightly, but its differences are about as far off as the measured ones are large. Against films' etch rates it's 27 kJ/mol (30%) off for Si, Ge and their compounds, and 44 (54%) too low for metals' oxides. It orders only 24 of 35 clear pairs of films rightly, and wrongly makes nitride faster than silica in dilute HF, and Ge slower than Si in H₂O₂."], "members": [{"member": "Ge(OH)₃–GeH₃", "note": "Associative.", "ωB97M-V": 160.3, "PBE0-D3(BJ)": 149.9, "r²SCAN-D4": 143.3, "LC-ωPBE-D3(BJ)": 169.7, "ωB97M-V in C-PCM": 162.9}, {"member": "Ge(GeH₃)(OH)₂–GeH₃", "note": "Associative.", "ωB97M-V": 135.7, "PBE0-D3(BJ)": 129.7, "r²SCAN-D4": 122.1, "LC-ωPBE-D3(BJ)": 149.9, "ωB97M-V in C-PCM": 140.0}, {"member": "Ge(GeH₃)₂(OH)–GeH₃", "note": "Direct. Its record lists a doubt.", "ωB97M-V": 142.4, "PBE0-D3(BJ)": 145.5, "r²SCAN-D4": 141.9, "LC-ωPBE-D3(BJ)": 160.1, "ωB97M-V in C-PCM": 156.5}, {"member": "Ge(GeH₃)₃–GeH₃", "note": "Direct. Its record lists a doubt.", "ωB97M-V": 184.3, "PBE0-D3(BJ)": 187.8, "r²SCAN-D4": 183.1, "LC-ωPBE-D3(BJ)": 199.2, "ωB97M-V in C-PCM": 217.4}], "agreement": {"margin": 4.0, "all methods": {"on_each_member's_sign": {"agree": 4, "disagree": 0}, "on_each_pair's_order": {"agree": 5, "disagree": 0, "too_close_to_tell": 1}}, "PBE0-D3(BJ) against ωB97M-V": {"on_each_member's_sign": {"agree": 4, "disagree": 0}, "on_each_pair's_order": {"agree": 6, "disagree": 0}, "mean_difference": -2.45, "mean_absolute_difference_as_percent_of_the_mean_size": 3.7, "mean_absolute_difference_in_changes_between_members_as_percent_of_their_mean_size": 31.0}, "r²SCAN-D4 against ωB97M-V": {"on_each_member's_sign": {"agree": 4, "disagree": 0}, "on_each_pair's_order": {"agree": 5, "disagree": 0, "too_close_to_tell": 1}, "mean_difference": -8.08, "mean_absolute_difference_as_percent_of_the_mean_size": 5.2, "mean_absolute_difference_in_changes_between_members_as_percent_of_their_mean_size": 37.8}, "LC-ωPBE-D3(BJ) against ωB97M-V": {"on_each_member's_sign": {"agree": 4, "disagree": 0}, "on_each_pair's_order": {"agree": 6, "disagree": 0}, "mean_difference": 14.0, "mean_absolute_difference_as_percent_of_the_mean_size": 9.0, "mean_absolute_difference_in_changes_between_members_as_percent_of_their_mean_size": 15.6}, "ωB97M-V in C-PCM against ωB97M-V": {"on_each_member's_sign": {"agree": 4, "disagree": 0}, "on_each_pair's_order": {"agree": 6, "disagree": 0}, "mean_difference": 13.5, "mean_absolute_difference_as_percent_of_the_mean_size": 8.7, "mean_absolute_difference_in_changes_between_members_as_percent_of_their_mean_size": 61.9}}}, {"quantity": "the path's highest free energy above the separate reactants at 25 °C, in kJ/mol", "methods_and_checks": ["Each cluster is a free molecule, whose name gives the bond that breaks after a dash, or as atoms 1 and 2 of its SMILES, and one step's rate isn't a film's etch rate. The functionals' values are def2-TZVPD single points by PySCF 2.15.1, in SMD water unless another continuum is named, on B3LYP-D4's structures, which a learned potential proposed, and with B3LYP-D4's vibrations. Any CCSD(T) is Psi4 1.11's DLPNO, with MP2's correction to the basis limit and ωB97M-V's solvation. The separate reactants are the cluster alone, and the etchant with its waters, each at 1 mol/L but for water, which is pure. Every method's barrier is along the path whose top is the lowest found by ωB97M-V, though it may start from a minimum beside that path, and every method's highest free energy is on that same path, which needn't be the lowest by the other methods. These calculations missed their check against measurements. ωB97M-V's barriers are 13 kJ/mol (17%) off on average for molecules in water, and order 49 of 53 clearly different pairs rightly, but its differences are about as far off as the measured ones are large. Against films' etch rates it's 27 kJ/mol (30%) off for Si, Ge and their compounds, and 44 (54%) too low for metals' oxides. It orders only 24 of 35 clear pairs of films rightly, and wrongly makes nitride faster than silica in dilute HF, and Ge slower than Si in H₂O₂."], "members": [{"member": "Ge(OH)₃–GeH₃", "ωB97M-V": 160.3, "PBE0-D3(BJ)": 149.9, "r²SCAN-D4": 143.3, "LC-ωPBE-D3(BJ)": 169.7, "ωB97M-V in C-PCM": 162.9}, {"member": "Ge(GeH₃)(OH)₂–GeH₃", "ωB97M-V": 135.7, "PBE0-D3(BJ)": 129.7, "r²SCAN-D4": 122.1, "LC-ωPBE-D3(BJ)": 149.9, "ωB97M-V in C-PCM": 140.0}, {"member": "Ge(GeH₃)₂(OH)–GeH₃", "ωB97M-V": 142.4, "PBE0-D3(BJ)": 145.5, "r²SCAN-D4": 141.9, "LC-ωPBE-D3(BJ)": 160.1, "ωB97M-V in C-PCM": 156.5}, {"member": "Ge(GeH₃)₃–GeH₃", "ωB97M-V": 184.3, "PBE0-D3(BJ)": 187.8, "r²SCAN-D4": 183.1, "LC-ωPBE-D3(BJ)": 199.2, "ωB97M-V in C-PCM": 217.4}], "agreement": {"margin": 4.0, "all methods": {"on_each_member's_sign": {"agree": 4, "disagree": 0}, "on_each_pair's_order": {"agree": 5, "disagree": 0, "too_close_to_tell": 1}}, "PBE0-D3(BJ) against ωB97M-V": {"on_each_member's_sign": {"agree": 4, "disagree": 0}, "on_each_pair's_order": {"agree": 6, "disagree": 0}, "mean_difference": -2.45, "mean_absolute_difference_as_percent_of_the_mean_size": 3.7, "mean_absolute_difference_in_changes_between_members_as_percent_of_their_mean_size": 31.0}, "r²SCAN-D4 against ωB97M-V": {"on_each_member's_sign": {"agree": 4, "disagree": 0}, "on_each_pair's_order": {"agree": 5, "disagree": 0, "too_close_to_tell": 1}, "mean_difference": -8.08, "mean_absolute_difference_as_percent_of_the_mean_size": 5.2, "mean_absolute_difference_in_changes_between_members_as_percent_of_their_mean_size": 37.8}, "LC-ωPBE-D3(BJ) against ωB97M-V": {"on_each_member's_sign": {"agree": 4, "disagree": 0}, "on_each_pair's_order": {"agree": 6, "disagree": 0}, "mean_difference": 14.0, "mean_absolute_difference_as_percent_of_the_mean_size": 9.0, "mean_absolute_difference_in_changes_between_members_as_percent_of_their_mean_size": 15.6}, "ωB97M-V in C-PCM against ωB97M-V": {"on_each_member's_sign": {"agree": 4, "disagree": 0}, "on_each_pair's_order": {"agree": 6, "disagree": 0}, "mean_difference": 13.5, "mean_absolute_difference_as_percent_of_the_mean_size": 8.7, "mean_absolute_difference_in_changes_between_members_as_percent_of_their_mean_size": 61.9}}}, {"quantity": "the free energy of the whole reaction with the neutral reagent, between separate molecules with no explicit water at 25 °C, in kJ/mol", "methods_and_checks": ["Each cluster is a free molecule, whose name gives the bond that breaks after a dash, or as atoms 1 and 2 of its SMILES, and one step's rate isn't a film's etch rate. The functionals' values are def2-TZVPD single points by PySCF 2.15.1, in SMD water unless another continuum is named, on B3LYP-D4's structures, which a learned potential proposed, and with B3LYP-D4's vibrations. Any CCSD(T) is Psi4 1.11's DLPNO, with MP2's correction to the basis limit and ωB97M-V's solvation. The separate reactants are the cluster alone, and the etchant with its waters, each at 1 mol/L but for water, which is pure.", "Against eight measured equilibria, ωB97M-V's net reactions are 28 kJ/mol (109%) too favourable for the four in which HF replaces a borate's OH, and 6 (47%) off on average for the rest."], "members": [{"member": "Ge(OH)₃–GeH₃", "ωB97M-V": -9.5, "PBE0-D3(BJ)": 0.4, "r²SCAN-D4": -10.1, "LC-ωPBE-D3(BJ)": -8.6, "CCSD(T)": -6.6, "ωB97M-V in C-PCM": -18.8}, {"member": "Ge(GeH₃)(OH)₂–GeH₃", "ωB97M-V": -26.6, "PBE0-D3(BJ)": -15.2, "r²SCAN-D4": -27.3, "LC-ωPBE-D3(BJ)": -22.6, "CCSD(T)": -22.3, "ωB97M-V in C-PCM": -28.3}, {"member": "Ge(GeH₃)₂(OH)–GeH₃", "ωB97M-V": -13.0, "PBE0-D3(BJ)": 0.5, "r²SCAN-D4": -11.3, "LC-ωPBE-D3(BJ)": -7.6, "CCSD(T)": -5.7, "ωB97M-V in C-PCM": -12.5}, {"member": "Ge(GeH₃)₃–GeH₃", "ωB97M-V": 22.0, "PBE0-D3(BJ)": 34.6, "r²SCAN-D4": 22.4, "LC-ωPBE-D3(BJ)": 29.0, "ωB97M-V in C-PCM": 23.1}], "agreement": {"margin": 4.0, "all methods": {"on_each_member's_sign": {"agree": 2, "disagree": 0, "too_close_to_tell": 2}, "on_each_pair's_order": {"agree": 5, "disagree": 0, "too_close_to_tell": 1}}, "PBE0-D3(BJ) against ωB97M-V": {"on_each_member's_sign": {"agree": 2, "disagree": 0, "too_close_to_tell": 2}, "on_each_pair's_order": {"agree": 5, "disagree": 0, "too_close_to_tell": 1}, "mean_difference": 11.9, "mean_absolute_difference_as_percent_of_the_mean_size": 66.7, "mean_absolute_difference_in_changes_between_members_as_percent_of_their_mean_size": 8.0}, "r²SCAN-D4 against ωB97M-V": {"on_each_member's_sign": {"agree": 4, "disagree": 0}, "on_each_pair's_order": {"agree": 5, "disagree": 0, "too_close_to_tell": 1}, "mean_difference": 0.2, "mean_absolute_difference_as_percent_of_the_mean_size": 4.8, "mean_absolute_difference_in_changes_between_members_as_percent_of_their_mean_size": 5.5}, "LC-ωPBE-D3(BJ) against ωB97M-V": {"on_each_member's_sign": {"agree": 4, "disagree": 0}, "on_each_pair's_order": {"agree": 5, "disagree": 0, "too_close_to_tell": 1}, "mean_difference": 4.33, "mean_absolute_difference_as_percent_of_the_mean_size": 24.3, "mean_absolute_difference_in_changes_between_members_as_percent_of_their_mean_size": 13.2}, "ωB97M-V in C-PCM against ωB97M-V": {"on_each_member's_sign": {"agree": 4, "disagree": 0}, "on_each_pair's_order": {"agree": 5, "disagree": 0, "too_close_to_tell": 1}, "mean_difference": -2.35, "mean_absolute_difference_as_percent_of_the_mean_size": 17.7, "mean_absolute_difference_in_changes_between_members_as_percent_of_their_mean_size": 22.4}, "CCSD(T) against ωB97M-V": {"on_each_member's_sign": {"agree": 3, "disagree": 0}, "on_each_pair's_order": {"agree": 2, "disagree": 0, "too_close_to_tell": 1}, "mean_difference": 4.83, "mean_absolute_difference_as_percent_of_the_mean_size": 29.5, "mean_absolute_difference_in_changes_between_members_as_percent_of_their_mean_size": 25.7}}}]}